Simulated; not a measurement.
{"formula": "NdN", "space_group": "Fm-3m", "property": "the gap and the moments in a hybrid functional", "method": {"name": "a hybrid functional, starting from the crystal as relaxed in r²SCAN", "program": "dft", "settings": {"hybrid": "B3LYP"}, "run_in": "B3LYP", "as_run": ["The DFT code calculated the crystal as relaxed in r²SCAN, with no atom moved, in B3LYP, which has 20% exact exchange at every range, with parameters fitted to molecules."], "in_general": "Bands and any moments are made self-consistent in the hybrid from the ground state's magnetic order, with atoms held and without spin–orbit coupling. The less a crystal screens, the more exact exchange it needs. In our tests against 125 nonmagnetic solids' measured gaps, HSE06 was mostly nearer where PBE0 gave under 5 eV, which averaged 0.5 too wide. PBE0 was nearer above. Beyond 6.5 eV both fell short. The DFT code gives the levels and the moments, and our own scripts find the band edges among them.", "caveats": ["The 4f electrons of Nd are held in the core, so these bands lack their levels, some of which may really lie inside a gap.", "Our PAW files hold the 4f electrons of Nd in the core, as those of a trivalent ion, so its 4f moments and levels are left out unless a method treats that shell by name."]}, "notes": ["The DFT code calculated the crystal as relaxed in r²SCAN, with no atom moved, in B3LYP, which has 20% exact exchange at every range, with parameters fitted to molecules.", "The 4f electrons of Nd are held in the core, so these bands lack their levels, some of which may really lie inside a gap."], "values": {"band_gap_by_B3LYP_in_eV": 1.04}, "structure": {"cell": {"a": 5.156}, "sites": [["Nd", "4a", 0, 0, 0], ["N", "4b", 0.5, 0.5, 0.5]], "relaxed_in": "r²SCAN", "starting_structure": "a measured one from the Crystallography Open Database"}, "notes_on_the_results": {"notes": ["Band gap (B3LYP): 1.04 eV, indirect, from Γ to X. The least direct gap is 1.15 eV, at X. r²SCAN's own gap is 0.12 eV, and its least direct gap is 0.22 eV."]}, "run_times": {"this_calculation": ["B3LYP single point (2 atoms, 432 k-points): 10 s on 16 vCPUs (Intel Xeon).", "B3LYP single point with band energies, 2 runs (2 atoms, 432 k-points): 11 s (bands at 1 k-point) and 26 s (bands at 4 k-points) on 16 vCPUs (AMD EPYC).", "Together these used 13 vCPU-minutes."]}}